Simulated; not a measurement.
{"formula": "Nb", "space_group": "Im-3m", "property": "dilute substitutional solute", "of": {"solute": "Fe"}, "method": {"name": "r²SCAN supercell, relaxed in a fixed cell and corrected for its strain", "program": "dft", "known_error": "In pure non-magnetic metals, plain r²SCAN missed 22 measured heats of solution by 0.13 eV on average and up to 0.5, 32 changes of volume by 0.6 Å³ and up to 3.8, with transition metals' the worst, and 18 bindings with a vacancy by 0.07 eV and up to 0.2, and all three heats at saturation were 0.3 to 0.7 eV too high."}, "notes": ["One atom of Fe took the place of one of Nb in a supercell of 54 atoms that repeats every 9.9 Å, and the atoms were relaxed in the fixed cell.", "No site between the atoms was calculated. Each relaxation kept its starting symmetry, so a lower form with less would have been missed. Zero-point motion and the entropy of vibrations are left out."], "values": {"replaces": "Nb", "heat_of_solution_from_its_element_eV": 0.45, "heat_of_solution_at_saturation_eV": 0.51, "change_of_volume_Å3_per_solute_atom": -6.7, "solute_moment_μB": 2.3}, "structure": {"cell": {"a": 3.302}, "sites": [["Nb", "2a", 0, 0, 0]], "relaxed_in": "r²SCAN", "starting_structure": "a measured one from the Crystallography Open Database"}, "ground_state": {"method": "r²SCAN", "program": "dft", "energy_above_hull_meV_per_atom": 0, "magnetic_order": "none"}, "notes_on_the_results": {"notes": ["Its heat of solution is 0.45 eV, counted from ferromagnetic bcc Fe (space group Im-3m). At saturation the heat is 0.51 eV, with a chemical potential, counted from the element at 0 K, of −0.06 eV for Fe, in equilibrium with solid Nb₆Fe₇ from the Materials Project. The higher that is, the less dissolves. r²SCAN puts the magnetic metal Fe too low in energy beside many of its compounds, so a heat that is counted from it may be some tenths of an eV too high, above all where the solute loses its moment.", "Relaxing moves the nearest atoms: 14 Nb by 0.04 Å inwards on average. By the cell's stress and the host's bulk modulus, each atom of Fe would shrink the crystal by 6.7 Å³, or 37% of a mean atom's volume. For the fixed cell's strain, 0.02 eV has been taken off its energy there. The Fe has a moment of 2.29 μB. A real solute's may fluctuate or be screened, which this calculation can't show, and its size and heat depend on it.", "The whole cell has a net moment of 0.5 μB."]}, "run_times": {"this_property": ["Choice of a supercell: 4 s on 16 vCPUs (AMD EPYC).", "r²SCAN single point, 3 runs (1 atom, 6,912 k-points): 3 to 5 s each on 4 vCPUs (AMD EPYC), summing to 12 s.", "r²SCAN single point, 2 runs (54 atoms, spin-polarised): 27 s (3×3×3 k-mesh) and 82 s (128 k-points) on 16 vCPUs (AMD EPYC).", "r²SCAN relaxation in a fixed cell, 3 runs (54 atoms, 3×3×3 k-mesh): from 15 s (3 steps) to 36 s (spin-polarised, 4 steps) on 16 vCPUs (AMD EPYC), summing to 72 s.", "Together these used 50 vCPU-minutes.", "Its runs, timed or not, include those on the perfect crystal, but not any shared ones behind its elements' energies and its competing phases."]}}